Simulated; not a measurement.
{"formula": "AlPO4", "space_group": "P2/c", "property": "lattice thermal conductivity", "of": {"temperature_K": 600}, "method": {"name": "the phonons' Boltzmann equation with three-phonon, four-phonon and isotope scattering, and wave-like tunnelling between branches, on forces from r²SCAN", "program": "The DFT code, and phono3py 4.13, with our own scripts for the force constants, the four-phonon rates and the isotopes' scattering", "known_error": "In our test of r²SCAN near 300 K on 44 crystals that are bonded in three dimensions, it lay typically 13% above single crystals' measured values and 50% above polycrystals', and one in ten was off by a factor of 2. Our first tests had four-phonon rates from the quartic constants alone. With this record's method, on r²SCAN's or r²SCAN+rVV10's forces from the DFT code, 68 crystals' conductivities near 300 K lay a median of 12% above their measured values, and missed them by a factor of 1.3 on average. Most of those have no molecular ion."}, "notes": ["The conductivity is a mean over directions, for the perfect lattice as it is at 0 K, whether or not that survives to this temperature.", "The force constants were fitted to the forces in 70 randomly displaced supercells, with Born charges found by perturbation theory with r²SCAN.", "The strongest bonds set the cubic forces' share, which says little of a loosely held atom.", "The carriers' medians are weighted by the heat that each mode carries, and that of the free path needn't be the product of the other two. These medians follow whichever modes still carry the heat, so more scattering can raise them.", "The carriers' speed along a direction is only its part that way, and the figures that name no direction are of the mean.", "Branches are counted from the lowest at each wavevector.", "The phonons' mesh has 135 wavevectors, and a listed mode's share of the heat is that of all its equivalent wavevectors together. The modes nearest Γ also stand for the longer waves that the mesh misses, so their shares, and those of the lowest frequencies, depend on the mesh.", "Tunnelling between branches is in the conductivity, and is left out of the shares of the heat and of the medians.", "An element's sites are numbered in the order in which the structure lists them.", "Wavevectors q are in the reciprocal axes of the conventional cell.", "The remaining notes are on the crystal's structure and ground state.", "The gap in r²SCAN is typically 20 to 30% too narrow, by our tests."], "values": {"conductivity_W_per_m_K": 2.9, "conductivity_by_axis_W_per_m_K": {"a": 3.7, "b": 1.8, "c": 3.1}, "isotopically_pure_conductivity_W_per_m_K": 2.9, "conductivity_in_100_nm_grains_W_per_m_K": 2.5, "conductivity_by_axis_within_one_100_nm_grain_W_per_m_K": {"a": 3.2, "b": 1.5, "c": 2.8}, "frequency_below_which_heat_is_carried_in_100_nm_grains_cm-1": {"50%": 70, "90%": 370}, "percent_of_heat_by_the_lowest_three_branches_in_100_nm_grains": 51, "lattice_thermal_diffusivity_mm2_per_s": 1.1, "isochoric_heat_capacity_MJ_per_m3_K": 2.69, "heat_carriers": {"median_free_path_nm": 11, "median_speed_km_per_s": 2.8, "median_lifetime_ps": 3.8, "percent_of_heat_capacity_that_carries_half_the_heat": 1.0}, "heat_carriers_along_the_best_direction": {"median_speed_km_per_s": 2.6, "median_lifetime_ps": 4.1, "percent_of_heat_capacity_that_carries_half_the_heat": 0.49}, "heat_carriers_along_the_worst_direction": {"median_speed_km_per_s": 1.9, "median_lifetime_ps": 5.4, "percent_of_heat_capacity_that_carries_half_the_heat": 0.28}, "frequency_below_which_heat_is_carried_cm-1": {"50%": 62, "90%": 327}, "percent_of_heat_by_frequency_cm-1": {"0 to 100": 70, "100 to 200": 14, "200 to 300": 5, "300 to 400": 3, "400 to 500": 2, "500 to 600": 2, "over 600": 3}, "percent_of_heat_by_branch": {"1": 24, "2": 17, "3": 17, "4": 5, "5": 3, "6": 2, "7 to 108": 33}, "modes_that_carry_the_most_heat": [{"branch": 3, "at": "q = (1/3, 0, 0)", "equivalent_wavevectors": 2, "frequency_cm-1": 56, "speed_km_per_s": 5.0, "lifetime_ps": 8.9, "percent_of_heat": 3.4}, {"branch": 3, "at": "q = (0, 1/9, 0)", "equivalent_wavevectors": 2, "frequency_cm-1": 35, "speed_km_per_s": 4.3, "lifetime_ps": 14, "percent_of_heat": 2.6}, {"branch": 1, "at": "q = (1/3, 0, 0)", "equivalent_wavevectors": 2, "frequency_cm-1": 34, "speed_km_per_s": 3.6, "lifetime_ps": 12, "percent_of_heat": 2.4}, {"branch": 1, "at": "q = (0, 0, 1/5)", "equivalent_wavevectors": 2, "frequency_cm-1": 16, "speed_km_per_s": 2.5, "lifetime_ps": 33, "percent_of_heat": 2.1}, {"branch": 2, "at": "q = (0, 1/9, 0)", "equivalent_wavevectors": 2, "frequency_cm-1": 24, "speed_km_per_s": 3.1, "lifetime_ps": 22, "percent_of_heat": 2.1}, {"branch": 3, "at": "q = (1/3, 1/9, 0)", "equivalent_wavevectors": 4, "frequency_cm-1": 62, "speed_km_per_s": 4.3, "lifetime_ps": 4.9, "percent_of_heat": 2.0}, {"branch": 1, "at": "q = (1/3, 1/9, 1/5)", "equivalent_wavevectors": 4, "frequency_cm-1": 46, "speed_km_per_s": 3.2, "lifetime_ps": 10, "percent_of_heat": 1.9}, {"branch": 1, "at": "q = (1/3, 1/9, 0)", "equivalent_wavevectors": 4, "frequency_cm-1": 38, "speed_km_per_s": 3.4, "lifetime_ps": 7.2, "percent_of_heat": 1.9}], "heat_capacity_weighted_anharmonic_linewidth_percent_of_frequency": 3.1, "cubic_forces_at_classical_thermal_displacements_percent_of_harmonic": 18, "four_phonon_percent_of_heat_carrying_phonons_scattering": 11, "tunnelling_percent_of_conductivity": 28}, "structure": {"cell": {"a": 10.88, "b": 4.872, "c": 8.74, "beta": 90.26}, "sites": [["Al", "2e", 0, 0.0372, 0.25], ["Al", "4g", 0.3342, 0.2446, 0.9844], ["P", "2f", 0.5, 0.4623, 0.25], ["P", "4g", 0.1668, 0.2605, 0.5154], ["O", "4g", 0.0689, 0.2374, 0.3904], ["O", "4g", 0.1145, 0.1649, 0.6683], ["O", "4g", 0.205, 0.4395, 0.0307], ["O", "4g", 0.2809, 0.0916, 0.4731], ["O", "4g", 0.3977, 0.3546, 0.8127], ["O", "4g", 0.4473, 0.2777, 0.1247]], "relaxed_in": "r²SCAN", "starting_structure": "a measured one from the Crystallography Open Database"}, "ground_state": {"method": "r²SCAN", "program": "dft", "energy_above_hull_meV_per_atom": 0, "magnetic_order": "none"}, "notes_on_the_results": {"notes": ["The isotopes' scattering is by Tamura's formula, with each atom's density of modes from our own sum over 9,259 wavevectors, in place of phono3py's widths.", "The four-phonon rates are our own sum of the golden rule. Beside the quartic constants, their amplitude has the cubic ones in second order, which cancel much of the quartic term where stiff bonds swing.", "Resonances, which the three-phonon rates already count, are subtracted from the four-phonon ones, and a rate that then falls below zero is set to zero.", "The conductivity along a may not be converged, since the mesh of phonons has no more wavevectors along a than the coarser one that checks it.", "The conductivity would be 9% higher without four-phonon scattering, and unchanged in the relaxation-time approximation.", "Our own correction for the longest sound waves, which phono3py's mesh samples poorly, gives 11% of the conductivity.", "The grains' walls are taken to scatter every phonon. The conductivity in grains includes 0.79 W/(m K) of tunnelling, which was calculated again with the walls' scattering added to the modes' widths. The values by axis within one grain include tunnelling.", "Tunnelling isn't calculated again for the mean values without four-phonon scattering and with one isotope of each element, but is held at 0.79 W/(m K).", "By the fitted force constants, the lowest optical mode at Γ is 62 cm⁻¹, with 69% of its kinetic energy on O (20% on O4 and 14% on O2), 16% on P and 15% on Al; and the lowest mode of the waves that double the cell, at q = (0, 1/2, 0), is 48 cm⁻¹, with 63% of its kinetic energy on O (20% on O2 and 17% on O3), 22% on P (20% on P2) and 16% on Al (12% on Al1). A mode can be low because its atoms are heavy, so these shares needn't show which atom is held most loosely.", "A separate calculation of its harmonic spectrum, by frozen waves, found no imaginary mode at its own wavevectors."]}, "run_times": {"this_property": ["Drawing of randomly displaced supercells: 4 s on 4 vCPUs (AMD EPYC).", "r²SCAN single point, 74 runs: from 7 s (180 atoms, 1 k-point) to 29 s (180 atoms, 4 k-points) on 16 vCPUs (AMD EPYC), summing to 18 min.", "r²SCAN DFPT permittivity and Born charges with their ground state (36 atoms, 24 k-points, further k-points of its own for the field's response): 27 s on 16 vCPUs (AMD EPYC).", "phono3py and our own script, phonon Boltzmann transport with three-phonon scattering and randomly sampled four-phonon processes, after a fit of force constants to given forces (36 atoms, 135 three-phonon q-points): 19 min on 16 vCPUs (Intel Xeon).", "Together these used 10 vCPU-hours."]}}